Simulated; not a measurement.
{"series": "A molecule breaks one of a surface atom's bonds (the etchant: HF; the proton's relay: H₂O; the surface: Si(111), with one H on each top Si atom; the site: 1; the bond: to *Si (a back bond); the atom's bonds to the solid: 1; the added atom: Ge)", "what_changes": "the atom's end groups", "about": "These values are gathered from the members' own records, and the series may have further members that aren't given here. A pair of members is compared in the methods that have both. The methods disagree on it if two put it in opposite orders, each by more than any stated margin, and it's otherwise too close to tell if one is within that margin. Signs are counted likewise. A percentage is null where the mean size is within the margin. Agreement between methods doesn't show that they're right.", "quantities": [{"quantity": "the barrier from the lowest earlier minimum on the surface to the saddle, in eV"}, {"quantity": "the largest rise on the whole way from the reactants to the products, any desorption included, in eV"}, {"quantity": "the saddle's energy from the gas, in eV"}, {"quantity": "the adsorption energy, in eV", "methods_and_checks": [{"for": ["Br₃", "Cl₃", "H(OH)₂", "HCl₂", "HF₂", "H₂(OH)", "H₂F", "H₃"], "about": "Plane-wave PAW DFT on slabs in VASP 6.6.1, with no zero-point terms. A learned potential proposed the structures, r²SCAN+rVV10 converged them, and any other method is a single point on those. Where 17 saddles from the same search were set against experiments, mostly for small molecules on silicon and metals, r²SCAN+rVV10's energy from the gas was off by 0.38 eV on average (70% of their mean size), and too low in 16. Against seven measured activation energies of eliminations from silanes, halodisilanes and germanes in the gas, r²SCAN+rVV10 with zero-point terms was off by 0.18 eV on average (8%), and missed our mark on the changes between like reactions (0.28 eV off, or about 100% of their mean size). On those molecules ωB97M-V (7%) and CCSD(T) (5%) met our marks. The highest step of one atom's removal didn't predict the measured activation energies of eight whole etches of Si and SiO₂, and missed our mark. Three of those, all by halogens or their atoms, had a stage for which no path to a stable product was found, and the other five were off by 0.8 eV on average (about 80%). These checks, and any counts of repeated searches, are from calculations in our DFT code, another code. The quickest 26 of 28 steps that were searched afresh in both codes had the same sort of outcome, though in one a search found only a part of the path. Their r²SCAN+rVV10 barriers and other energies differed by a mean 0.018 eV (under 2%), and by at most 0.05 eV but for two reaction energies (0.13 and 0.28 eV), whose searches probably found different products. The other 2 weren't compared. RPBE has no dispersion term, so can put a state that dispersion binds, as it does a large adsorbed molecule, far too high. The methods' agreement is therefore also counted without it. A value “on a cluster” is a hybrid's on the slab, corrected to the named method on a cluster that is cut from it, and so isn't independent of that hybrid's."}, {"for": ["I₃"], "about": "Plane-wave PAW DFT on slabs in VASP 6.6.1, with no zero-point terms. A learned potential proposed the structures, r²SCAN+rVV10 converged them, and any other method is a single point on those. Where 17 saddles from the same search were set against experiments, mostly for small molecules on silicon and metals, r²SCAN+rVV10's energy from the gas was off by 0.38 eV on average (70% of their mean size), and too low in 16. Against seven measured activation energies of eliminations from silanes, halodisilanes and germanes in the gas, r²SCAN+rVV10 with zero-point terms was off by 0.18 eV on average (8%), and missed our mark on the changes between like reactions (0.28 eV off, or about 100% of their mean size). On those molecules ωB97M-V (7%) and CCSD(T) (5%) met our marks. The highest step of one atom's removal didn't predict the measured activation energies of eight whole etches of Si and SiO₂, and missed our mark. Three of those, all by halogens or their atoms, had a stage for which no path to a stable product was found, and the other five were off by 0.8 eV on average (about 80%). These checks, and any counts of repeated searches, are from calculations in our DFT code, another code. The quickest 26 of 28 steps that were searched afresh in both codes had the same sort of outcome, though in one a search found only a part of the path. Their r²SCAN+rVV10 barriers and other energies differed by a mean 0.018 eV (under 2%), and by at most 0.05 eV but for two reaction energies (0.13 and 0.28 eV), whose searches probably found different products. The other 2 weren't compared. RPBE has no dispersion term, so can put a state that dispersion binds, as it does a large adsorbed molecule, far too high. The methods' agreement is therefore also counted without it."}], "members": [{"member": "Br₃", "r²SCAN+rVV10": -0.86, "HSE06-D3(BJ)": -0.79, "rev-vdW-DF2": -0.8, "RPBE": -0.31, "ωB97M-V on a cluster": -0.74}, {"member": "Cl₃", "r²SCAN+rVV10": -0.86, "CCSD(T) on a cluster": -0.69, "HSE06-D3(BJ)": -0.78, "rev-vdW-DF2": -0.8, "RPBE": -0.31, "ωB97M-V on a cluster": -0.74}, {"member": "H(OH)₂", "r²SCAN+rVV10": -1.21, "CCSD(T) on a cluster": -0.95, "HSE06-D3(BJ)": -1.09, "rev-vdW-DF2": -1.11, "RPBE": -0.61, "ωB97M-V on a cluster": -1.01}, {"member": "HCl₂", "r²SCAN+rVV10": -0.88, "CCSD(T) on a cluster": -0.7, "HSE06-D3(BJ)": -0.79, "rev-vdW-DF2": -0.82, "RPBE": -0.34, "ωB97M-V on a cluster": -0.76}, {"member": "HF₂", "r²SCAN+rVV10": -0.99, "CCSD(T) on a cluster": -0.74, "HSE06-D3(BJ)": -0.82, "rev-vdW-DF2": -0.87, "RPBE": -0.28, "ωB97M-V on a cluster": -0.84}, {"member": "H₂(OH)", "note": "Its own record lists a doubt.", "r²SCAN+rVV10": -1.02, "CCSD(T) on a cluster": -0.84, "HSE06-D3(BJ)": -0.93, "rev-vdW-DF2": -0.94, "RPBE": -0.5, "ωB97M-V on a cluster": -0.9}, {"member": "H₂F", "r²SCAN+rVV10": -1.0, "CCSD(T) on a cluster": -0.82, "HSE06-D3(BJ)": -0.91, "rev-vdW-DF2": -0.91, "RPBE": -0.37, "ωB97M-V on a cluster": -0.86}, {"member": "H₃", "note": "Its own record lists a doubt.", "r²SCAN+rVV10": -0.74, "CCSD(T) on a cluster": -0.59, "HSE06-D3(BJ)": -0.68, "rev-vdW-DF2": -0.68, "RPBE": -0.21, "ωB97M-V on a cluster": -0.63}, {"member": "I₃", "r²SCAN+rVV10": -0.84, "HSE06-D3(BJ)": -0.76, "rev-vdW-DF2": -0.78, "RPBE": -0.28}], "agreement": {"margin": 0.03, "all methods but RPBE and ωB97M-V on a cluster and CCSD(T) on a cluster": {"on_each_member's_sign": {"agree": 9, "disagree": 0}, "on_each_pair's_order": {"agree": 25, "disagree": 0, "too_close_to_tell": 11}}, "all methods": {"on_each_member's_sign": {"agree": 9, "disagree": 0}, "on_each_pair's_order": {"agree": 22, "disagree": 1, "too_close_to_tell": 13}}, "HSE06-D3(BJ) against r²SCAN+rVV10": {"on_each_member's_sign": {"agree": 9, "disagree": 0}, "on_each_pair's_order": {"agree": 25, "disagree": 0, "too_close_to_tell": 11}, "mean_difference": 0.0944, "mean_absolute_difference_as_percent_of_the_mean_size": 10.1, "mean_absolute_difference_in_changes_between_members_as_percent_of_their_mean_size": 21.9}, "rev-vdW-DF2 against r²SCAN+rVV10": {"on_each_member's_sign": {"agree": 9, "disagree": 0}, "on_each_pair's_order": {"agree": 28, "disagree": 0, "too_close_to_tell": 8}, "mean_difference": 0.0767, "mean_absolute_difference_as_percent_of_the_mean_size": 8.2, "mean_absolute_difference_in_changes_between_members_as_percent_of_their_mean_size": 15.5}, "RPBE against r²SCAN+rVV10": {"on_each_member's_sign": {"agree": 9, "disagree": 0}, "on_each_pair's_order": {"agree": 23, "disagree": 1, "too_close_to_tell": 12}, "mean_difference": 0.577, "mean_absolute_difference_as_percent_of_the_mean_size": 61.8, "mean_absolute_difference_in_changes_between_members_as_percent_of_their_mean_size": 42.0}, "ωB97M-V on a cluster against r²SCAN+rVV10": {"on_each_member's_sign": {"agree": 8, "disagree": 0}, "on_each_pair's_order": {"agree": 22, "disagree": 0, "too_close_to_tell": 6}, "mean_difference": 0.135, "mean_absolute_difference_as_percent_of_the_mean_size": 14.3, "mean_absolute_difference_in_changes_between_members_as_percent_of_their_mean_size": 18.2}, "CCSD(T) on a cluster against r²SCAN+rVV10": {"on_each_member's_sign": {"agree": 7, "disagree": 0}, "on_each_pair's_order": {"agree": 17, "disagree": 0, "too_close_to_tell": 4}, "mean_difference": 0.196, "mean_absolute_difference_as_percent_of_the_mean_size": 20.4, "mean_absolute_difference_in_changes_between_members_as_percent_of_their_mean_size": 26.5}}}, {"quantity": "the reaction energy, in eV", "methods_and_checks": [{"for": ["Br₃", "Cl₃", "H(OH)₂", "HCl₂", "HF₂", "H₂(OH)", "H₂F", "H₃"], "about": "Plane-wave PAW DFT on slabs in VASP 6.6.1, with no zero-point terms. A learned potential proposed the structures, r²SCAN+rVV10 converged them, and any other method is a single point on those. Where 17 saddles from the same search were set against experiments, mostly for small molecules on silicon and metals, r²SCAN+rVV10's energy from the gas was off by 0.38 eV on average (70% of their mean size), and too low in 16. Against seven measured activation energies of eliminations from silanes, halodisilanes and germanes in the gas, r²SCAN+rVV10 with zero-point terms was off by 0.18 eV on average (8%), and missed our mark on the changes between like reactions (0.28 eV off, or about 100% of their mean size). On those molecules ωB97M-V (7%) and CCSD(T) (5%) met our marks. The highest step of one atom's removal didn't predict the measured activation energies of eight whole etches of Si and SiO₂, and missed our mark. Three of those, all by halogens or their atoms, had a stage for which no path to a stable product was found, and the other five were off by 0.8 eV on average (about 80%). These checks, and any counts of repeated searches, are from calculations in our DFT code, another code. The quickest 26 of 28 steps that were searched afresh in both codes had the same sort of outcome, though in one a search found only a part of the path. Their r²SCAN+rVV10 barriers and other energies differed by a mean 0.018 eV (under 2%), and by at most 0.05 eV but for two reaction energies (0.13 and 0.28 eV), whose searches probably found different products. The other 2 weren't compared. RPBE has no dispersion term, so can put a state that dispersion binds, as it does a large adsorbed molecule, far too high. The methods' agreement is therefore also counted without it. A value “on a cluster” is a hybrid's on the slab, corrected to the named method on a cluster that is cut from it, and so isn't independent of that hybrid's."}, {"for": ["I₃"], "about": "Plane-wave PAW DFT on slabs in VASP 6.6.1, with no zero-point terms. A learned potential proposed the structures, r²SCAN+rVV10 converged them, and any other method is a single point on those. Where 17 saddles from the same search were set against experiments, mostly for small molecules on silicon and metals, r²SCAN+rVV10's energy from the gas was off by 0.38 eV on average (70% of their mean size), and too low in 16. Against seven measured activation energies of eliminations from silanes, halodisilanes and germanes in the gas, r²SCAN+rVV10 with zero-point terms was off by 0.18 eV on average (8%), and missed our mark on the changes between like reactions (0.28 eV off, or about 100% of their mean size). On those molecules ωB97M-V (7%) and CCSD(T) (5%) met our marks. The highest step of one atom's removal didn't predict the measured activation energies of eight whole etches of Si and SiO₂, and missed our mark. Three of those, all by halogens or their atoms, had a stage for which no path to a stable product was found, and the other five were off by 0.8 eV on average (about 80%). These checks, and any counts of repeated searches, are from calculations in our DFT code, another code. The quickest 26 of 28 steps that were searched afresh in both codes had the same sort of outcome, though in one a search found only a part of the path. Their r²SCAN+rVV10 barriers and other energies differed by a mean 0.018 eV (under 2%), and by at most 0.05 eV but for two reaction energies (0.13 and 0.28 eV), whose searches probably found different products. The other 2 weren't compared. RPBE has no dispersion term, so can put a state that dispersion binds, as it does a large adsorbed molecule, far too high. The methods' agreement is therefore also counted without it."}], "members": [{"member": "Br₃", "r²SCAN+rVV10": 0.27, "HSE06-D3(BJ)": 0.72, "rev-vdW-DF2": 0.43, "RPBE": -0.35, "ωB97M-V on a cluster": 0.47}, {"member": "Cl₃", "r²SCAN+rVV10": 0.27, "CCSD(T) on a cluster": 0.43, "HSE06-D3(BJ)": 0.63, "rev-vdW-DF2": 0.43, "RPBE": -0.24, "ωB97M-V on a cluster": 0.41}, {"member": "H(OH)₂", "r²SCAN+rVV10": -0.24, "CCSD(T) on a cluster": -0.17, "HSE06-D3(BJ)": -0.02, "rev-vdW-DF2": -0.15, "RPBE": -0.53, "ωB97M-V on a cluster": -0.2}, {"member": "HCl₂", "r²SCAN+rVV10": 0.04, "CCSD(T) on a cluster": 0.18, "HSE06-D3(BJ)": 0.36, "rev-vdW-DF2": 0.15, "RPBE": -0.37, "ωB97M-V on a cluster": 0.15}, {"member": "HF₂", "r²SCAN+rVV10": -0.07, "CCSD(T) on a cluster": -0.06, "HSE06-D3(BJ)": 0.12, "rev-vdW-DF2": 0.02, "RPBE": -0.28, "ωB97M-V on a cluster": -0.05}, {"member": "H₂(OH)", "note": "Its own record lists a doubt.", "r²SCAN+rVV10": -0.23, "CCSD(T) on a cluster": -0.15, "HSE06-D3(BJ)": -0.01, "rev-vdW-DF2": -0.17, "RPBE": -0.48, "ωB97M-V on a cluster": -0.21}, {"member": "H₂F", "r²SCAN+rVV10": -0.18, "CCSD(T) on a cluster": -0.13, "HSE06-D3(BJ)": 0.03, "rev-vdW-DF2": -0.12, "RPBE": -0.39, "ωB97M-V on a cluster": -0.15}, {"member": "H₃", "note": "Its own record lists a doubt.", "r²SCAN+rVV10": -0.02, "CCSD(T) on a cluster": 0.08, "HSE06-D3(BJ)": 0.21, "rev-vdW-DF2": 0.02, "RPBE": -0.22, "ωB97M-V on a cluster": 0.02}, {"member": "I₃", "r²SCAN+rVV10": 0.19, "HSE06-D3(BJ)": 0.78, "rev-vdW-DF2": 0.37, "RPBE": -0.55}], "agreement": {"margin": 0.03, "all methods but RPBE and ωB97M-V on a cluster and CCSD(T) on a cluster": {"on_each_member's_sign": {"agree": 4, "disagree": 1, "too_close_to_tell": 4}, "on_each_pair's_order": {"agree": 30, "disagree": 2, "too_close_to_tell": 4}}, "all methods": {"on_each_member's_sign": {"agree": 0, "disagree": 6, "too_close_to_tell": 3}, "on_each_pair's_order": {"agree": 16, "disagree": 12, "too_close_to_tell": 8}}, "HSE06-D3(BJ) against r²SCAN+rVV10": {"on_each_member's_sign": {"agree": 4, "disagree": 1, "too_close_to_tell": 4}, "on_each_pair's_order": {"agree": 32, "disagree": 2, "too_close_to_tell": 2}, "mean_difference": 0.31, "mean_absolute_difference_as_percent_of_the_mean_size": 184.8, "mean_absolute_difference_in_changes_between_members_as_percent_of_their_mean_size": 61.5}, "rev-vdW-DF2 against r²SCAN+rVV10": {"on_each_member's_sign": {"agree": 7, "disagree": 0, "too_close_to_tell": 2}, "on_each_pair's_order": {"agree": 32, "disagree": 0, "too_close_to_tell": 4}, "mean_difference": 0.106, "mean_absolute_difference_as_percent_of_the_mean_size": 62.9, "mean_absolute_difference_in_changes_between_members_as_percent_of_their_mean_size": 24.6}, "RPBE against r²SCAN+rVV10": {"on_each_member's_sign": {"agree": 4, "disagree": 4, "too_close_to_tell": 1}, "on_each_pair's_order": {"agree": 21, "disagree": 9, "too_close_to_tell": 6}, "mean_difference": -0.382, "mean_absolute_difference_as_percent_of_the_mean_size": 227.8, "mean_absolute_difference_in_changes_between_members_as_percent_of_their_mean_size": 94.5}, "ωB97M-V on a cluster against r²SCAN+rVV10": {"on_each_member's_sign": {"agree": 7, "disagree": 0, "too_close_to_tell": 1}, "on_each_pair's_order": {"agree": 26, "disagree": 0, "too_close_to_tell": 2}, "mean_difference": 0.075, "mean_absolute_difference_as_percent_of_the_mean_size": 45.5, "mean_absolute_difference_in_changes_between_members_as_percent_of_their_mean_size": 31.0}, "CCSD(T) on a cluster against r²SCAN+rVV10": {"on_each_member's_sign": {"agree": 6, "disagree": 0, "too_close_to_tell": 1}, "on_each_pair's_order": {"agree": 19, "disagree": 0, "too_close_to_tell": 2}, "mean_difference": 0.0871, "mean_absolute_difference_as_percent_of_the_mean_size": 58.1, "mean_absolute_difference_in_changes_between_members_as_percent_of_their_mean_size": 29.6}}}]}